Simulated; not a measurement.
{"series": "Adatoms on W(110) with Zr in a quarter of its top layer", "what_changes": "the adatom", "about": "These values are gathered from the members' own records, and the series may have further members that aren't given here. A pair of members is compared in the methods that have both. The methods disagree on it if two put it in opposite orders, each by more than any stated margin, and it's otherwise too close to tell if one is within that margin. Signs are counted likewise. A percentage is null where the mean size is within the margin. Agreement between methods doesn't show that they're right.", "quantities": [{"quantity": "barrier for hopping, in the easiest direction, in eV", "methods_and_checks": ["Plane-wave PAW in the DFT code. Sites and paths were searched on a learned potential that was corrected to each member's first method, and were converged in every semilocal one, while any hybrid's values are single points. A barrier for hopping is the highest saddle on the lowest route that was found from the adatom's lowest site to a copy of it, less that site's energy. On flat faces, mostly of metals, r²SCAN+rVV10's barriers have a median error of 26% against 87 measurements, which misses our mark of 20%. No strained, capped, alloyed or partly covered metal was among them."], "members": [{"member": "Cu", "r²SCAN+rVV10": 0.797, "PBEsol": 0.772, "RPBE": 0.64}, {"member": "Mo", "r²SCAN+rVV10": 2.128, "PBEsol": 2.16, "RPBE": 2.055}, {"member": "Ru", "r²SCAN+rVV10": 1.86, "PBEsol": 1.813, "RPBE": 1.7}, {"member": "W", "r²SCAN+rVV10": 2.528, "PBEsol": 2.451, "RPBE": 2.352}], "agreement": {"margin": 0.02, "all methods": {"on_each_member's_sign": {"agree": 4, "disagree": 0}, "on_each_pair's_order": {"agree": 6, "disagree": 0}}, "PBEsol against r²SCAN+rVV10": {"on_each_member's_sign": {"agree": 4, "disagree": 0}, "on_each_pair's_order": {"agree": 6, "disagree": 0}, "mean_difference": -0.0293, "mean_absolute_difference_as_percent_of_the_mean_size": 2.5, "mean_absolute_difference_in_changes_between_members_as_percent_of_their_mean_size": 6.4}, "RPBE against r²SCAN+rVV10": {"on_each_member's_sign": {"agree": 4, "disagree": 0}, "on_each_pair's_order": {"agree": 6, "disagree": 0}, "mean_difference": -0.142, "mean_absolute_difference_as_percent_of_the_mean_size": 7.7, "mean_absolute_difference_in_changes_between_members_as_percent_of_their_mean_size": 5.7}}}, {"quantity": "adsorption energy, in eV", "methods_and_checks": ["Plane-wave PAW in the DFT code. Sites and paths were searched on a learned potential that was corrected to each member's first method, and were converged in every semilocal one, while any hybrid's values are single points. An adsorption energy is from the clean slab and the free atom, and is negative where the atom binds. Against 26 measured adsorption energies of metal atoms, nearly all on metals, r²SCAN+rVV10's median error is 26% (0.53 eV; always guessing the measured median gives 15%), and it binds too strongly in 21. That misses our mark of 10%."], "members": [{"member": "Cu", "r²SCAN+rVV10": -4.032, "PBEsol": -3.967, "RPBE": -3.179}, {"member": "Mo", "r²SCAN+rVV10": -5.235, "PBEsol": -6.219, "RPBE": -5.061}, {"member": "Ru", "r²SCAN+rVV10": -6.714, "PBEsol": -7.619, "RPBE": -6.234}, {"member": "W", "r²SCAN+rVV10": -6.898, "PBEsol": -7.643, "RPBE": -6.452}], "agreement": {"margin": 0.02, "all methods": {"on_each_member's_sign": {"agree": 4, "disagree": 0}, "on_each_pair's_order": {"agree": 6, "disagree": 0}}, "PBEsol against r²SCAN+rVV10": {"on_each_member's_sign": {"agree": 4, "disagree": 0}, "on_each_pair's_order": {"agree": 6, "disagree": 0}, "mean_difference": -0.642, "mean_absolute_difference_as_percent_of_the_mean_size": 11.8, "mean_absolute_difference_in_changes_between_members_as_percent_of_their_mean_size": 32.8}, "RPBE against r²SCAN+rVV10": {"on_each_member's_sign": {"agree": 4, "disagree": 0}, "on_each_pair's_order": {"agree": 6, "disagree": 0}, "mean_difference": 0.488, "mean_absolute_difference_as_percent_of_the_mean_size": 8.5, "mean_absolute_difference_in_changes_between_members_as_percent_of_their_mean_size": 20.6}}}]}